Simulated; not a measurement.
{"formula": "CsGdHgSe3", "space_group": "Cmcm", "property": "relaxed structure and ground state", "method": {"name": "vdW-DF2", "program": "VASP 6.6.1", "in_general": "The crystal is relaxed with density functional theory in VASP, a plane-wave PAW code, using vdW-DF2, a nonlocal van der Waals functional, with spin. DFT starts from a learned potential's guess (PET-MAD or PET-OMat) where that lies near the starting structure, and from the starting structure too where the guess goes far. A few collinear magnetic orders are tried wherever a moment survives, and the relaxation keeps the starting symmetry unless such an order lowers it. All this is at 0 K, for perfectly ordered crystals, without zero-point energy, spin–orbit coupling or a Hubbard U. VASP gives the energies, forces and stresses, and our own optimiser moves the atoms and the cell, with the stress corrected for the finite cutoff."}, "structure": {"cell": {"a": 4.471, "b": 16.397, "c": 11.573}, "sites": [["Cs", "4c", 0, 0.2607, 0.25], ["Gd", "4a", 0, 0, 0], ["Hg", "4c", 0, 0.5558, 0.25], ["Se", "4c", 0, 0.9431, 0.25], ["Se", "8f", 0, 0.3777, 0.5376]], "relaxed_in": "vdW-DF2", "starting_structure": "a measured one from the Crystallography Open Database", "before_relaxation": {"space_group": "Cmcm", "cell": {"a": 4.276, "b": 15.877, "c": 11.114}, "sites": [["Cs", "4c", 0, 0.2566, 0.25], ["Gd", "4a", 0, 0, 0], ["Hg", "4c", 0, 0.546, 0.25], ["Se", "4c", 0, 0.9392, 0.25], ["Se", "8f", 0, 0.3772, 0.544]]}}, "values": {"volume_Å3_per_atom": 35.35, "density_g_per_cm3": 5.7, "formation_energy_eV_per_atom": -1.234, "band_gap_eV": 0.99, "least_direct_gap_eV": 0.99, "magnetic_order": "antiferromagnetic", "net_spin_moment_μB_per_formula_unit": 0.0, "largest_atomic_spin_moment_μB": 6.87}, "measured": ["Measured at 153 K: a = 4.276 Å, b = 15.877 Å and c = 11.114 Å (Mitchell et al., Inorganic Chemistry, 2003; COD 4313801). The relaxed volume is 12.4% larger. In the measured cell, the relaxed fractional coordinates put every atom within 0.16 Å of its measured place."], "notes_on_the_results": {"notes": ["Relaxed CsGdHgSe₃: space group Cmcm, 12 atoms in the primitive cell, 35.35 Å³ per atom, 5.70 g/cm³", "Neighbours: Cs has 8 Se (2 at 3.73, 2 at 3.84 and 4 at 4.02 Å) and 2 Hg at 4.03 Å. Gd has 6 Se (4 at 3.03 and 2 at 3.04 Å) [GdSe₆ octahedron, angles 85 to 95°]. Hg has 4 Se (2 at 2.69 and 2 at 2.90 Å) [HgSe₄ tetrahedron, angles 101 to 132°]. Se1 has 2 Hg at 2.90 Å, 2 Gd at 3.04 Å and 2 Cs at 3.73 Å. Se2 has 1 Hg at 2.69 Å, 2 Gd at 3.03 Å and 3 Cs (1 at 3.84 and 2 at 4.02 Å). The shortest Gd–Hg distance is 3.77 Å.", "Formation energy: −1.234 eV per atom, from bcc Cs (space group Im-3m), hcp Gd (space group P6_3/mmc, antiferromagnetic in vdW-DF2, unlike the real metal), fcc Hg (space group Fm-3m, not its usual form) and trigonal Se (space group P3_121).", "Magnetism: antiferromagnetic, with no net moment. Spins are opposed in all of the Gd–Gd pairs at 4.47 Å and in all at 5.79 Å. The spins form alternating (112) layers, 3.5 Å apart. The pairs that Se bridges at over 140° are Gd–Se–Gd at 5.79 Å (144°), all opposed. The moments within atomic spheres, whose radii are about 0.4 of each atom's shortest bond and so grow with it, are Gd ±6.87 μB.", "This is the lowest state found from nine collinear starts. On the structure relaxed from parallel spins, rougher runs with fewer k-points give the states these energies in meV per Gd, by the share of Gd–Gd pairs that are opposed: this order (all at 4.47 Å, all at 5.79 Å and half at 8.48 Å), −5.2; all at 4.47 Å, half at 5.79 Å and half at 8.48 Å, −4.1; all at 4.47 Å, none at 5.79 Å and half at 8.48 Å, −3.5; none at 4.47 Å, all at 5.79 Å and all at 8.48 Å, −2.4; parallel, 0. With each relaxed and with the full k-points, this state lies 4.6 meV per Gd below parallel spins. The list leaves out further states, from −2.0 up.", "Band gap (vdW-DF2): 0.99 eV, direct. That is in the zone of the magnetic cell, which is twice as large as the crystal's primitive cell and folds its bands."]}, "run_times": {"this_calculation": ["VASP, vdW-DF2 single point, 7 runs (12 atoms, spin-polarised): from 5.4 min (24 k-points, light settings) to 27 min (80 k-points) on 16 vCPUs (AMD EPYC), summing to 99 min.", "VASP, vdW-DF2 single point, 7 runs (24 atoms, spin-polarised, light settings): from 5.8 min (12 k-points) to 18 min (24 k-points) on 32 vCPUs, summing to 64 min.", "The learned potential PET-OMat, finite-difference Hessian to precondition DFT's relaxation, 6 runs: from 7 s (24 atoms) to 14 s (12 atoms) on 4 vCPUs, summing to 60 s.", "VASP, vdW-DF2 relaxation, 3 runs (12 atoms, spin-polarised): from 39 min (24 k-points, 6 steps) to 1.8 h (81 k-points, 3 steps) on 16 vCPUs (AMD EPYC), summing to 3.8 h.", "VASP, vdW-DF2 relaxation, 3 runs (24 atoms, spin-polarised): from 63 min (12 k-points, 4 steps) to 3.1 h (40 k-points, 7 steps) on 32 vCPUs (AMD EPYC), summing to 6.8 h.", "VASP, vdW-DF2 single point with band energies (24 atoms, 40 k-points, bands at 96 k-points, spin-polarised): 57 min on 32 vCPUs (AMD EPYC).", "Together these used 369 vCPU-hours."]}}